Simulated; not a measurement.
{"formula": "Pa2Pt4BeSi3", "space_group": "P-4m2", "property": "optical response and colour of a metal", "method": {"name": "r²SCAN", "program": "dft", "known_error": "In our tests on 21 metals, its reflectance near 633 nm missed the measured one by 4 percentage points in the median, but by 19 to 28 in copper, TiN and AuAl₂, and in an earlier test by 38 in VN."}, "notes": ["The spectrum is that of independent particles, without local fields or spin–orbit coupling. The free electrons' damping isn't calculated, but taken as 0.1 eV. The transitions between bands are smeared by 0.1 eV, and their lifetimes, which would smooth peaks and dips, are left out.", "A reflectance is a flat surface's at normal incidence, and the colour is that of its mirror reflection in daylight. They and ε are means over polarisations. The film is free-standing and has that mean ε, and the sunlight is AM1.5G. The sphere is far smaller than the wavelength, and a value for a range is a mean over photon energy. The dip is the lowest clear local minimum from 390 to 750 nm, and its place is only rough.", "Correlation, which makes the electrons of a narrow f band heavier, is left out, so the real plasma energies are probably lower. r²SCAN misplaces the f levels of Pa, so the transitions from or to them are unreliable.", "The lowest plasmon is taken as the first energy at which ε₁ rises through zero with an ε₂ under 2, or under 5 if that zero is sharp. The strongest peak of energy loss can lie far higher. Over 8 eV ε₁ often grazes zero, so the plasmon can be many eV wide, and another zero could have counted. Its energy hasn't been tested against measurement.", "The remaining notes are on the crystal's structure and ground state.", "Few compounds of Pa have been made, so a missing competing phase is likelier than usual.", "DFT can miss strong correlation in the 5f bands of protactinium, so the real states at the Fermi level may be quite different."], "values": {"unscreened_plasma_energy_of_free_electrons_eV": 2.71, "least_unscreened_plasma_energy_over_polarisations_eV": 1.74, "polarisation_of_plasmon_and_onset": "across c", "lowest_plasmon_eV": 18.66, "interband_onset_eV": null, "reflectance_percent": {"450 nm": 41, "550 nm": 54, "633 nm": 58, "650 nm": 56}, "permittivity_at_633_nm": {"ε1": -0.11, "ε2": 26}, "dip_in_reflectance": {"wavelength_nm": 700, "reflectance_percent": 53}, "interband_ε2": {"0.5 eV": 34, "0.75 eV": 30, "1 eV": 27, "1.25 eV": 35, "1.5 eV": 30, "2 eV": 25, "3 eV": 9.3, "5 eV": 11}, "plasmonic_quality_−ε1/ε2_at_633_nm": 0.0, "colour_CIELAB": {"L*": 79, "a*": -1, "b*": 13, "C*": 13}, "sunlight_absorbed_by_an_opaque_piece_percent": 46, "daylight_through_a_10_nm_film_percent": 25, "width_of_hyperbolic_range_eV": 0.0, "absorption_of_a_small_sphere_in_water_um2_per_um3": {"400 to 700 nm": 18, "700 to 1350 nm": 4.4}, "mean_interband_ε2_from_800_to_2500_nm": 31}, "structure": {"cell": {"a": 4.149, "c": 9.742}, "sites": [["Pa", "2g", 0, 0.5, 0.2598], ["Pt", "1a", 0, 0, 0], ["Pt", "1b", 0.5, 0.5, 0], ["Pt", "2g", 0, 0.5, 0.6244], ["Be", "1c", 0.5, 0.5, 0.5], ["Si", "1d", 0, 0, 0.5], ["Si", "2g", 0, 0.5, 0.8652]], "relaxed_in": "r²SCAN", "starting_structure": "a calculated one from the Alexandria database"}, "ground_state": {"method": "r²SCAN", "program": "dft", "energy_above_hull_meV_per_atom": 0, "magnetic_order": "none"}, "notes_on_the_results": {"notes": ["The free electrons' plasma energy is 2.71 eV (3.1 across c and 1.7 along c). The plasmon is given for light polarised across c, where the crystal conducts best. That polarisation's ε₁ first rises through zero at 0.63 eV, but with an ε₂ of 39 that is too damped to count as a plasmon. The lowest zero that is sharp, or has little loss, is the plasmon at 18.66 eV.", "Up to 8 eV, the mean ε₂ of the transitions between bands has local peaks of 36 at 1.3 eV and 12 at 5.2 eV. For light polarised across c, the ε₂ of the transitions between bands is already over 1 at 0.3 eV, the lowest energy that is looked at, so no onset is given. A clear window, in which it stays under 1 just above the plasmon, is looked for only where the plasmon lies under 5 eV.", "At 633 nm, depending on the polarisation, it reflects 56% across c and 61% along c, a contrast of 5 points.", "Between 0.5 and 5 eV, a small sphere of it in water absorbs with its most prominent peak at 3.26 eV, where its cross-section for each volume is 27 μm² per μm³ and ε is 2.5 + 8.3i. By 5 eV that cross-section has risen further, to 35. The sphere's plasmon needs ε₁ near −3.5 and a small ε₂.", "From 1.42 eV to 1.70 eV, ε₁ is negative for one polarisation and positive for another, and that is the widest of several such stretches. But to count as hyperbolic it has to be larger in size than ε₂ in both, and no such range is 0.05 eV wide. Within that stretch it comes nearest at 1.60 eV, where ε is −3.6 + 23i across c and 7.9 + 31i along c."]}, "run_times": {"this_property": ["r²SCAN single point with independent-particle optics (10 atoms, 384 k-points, 192-point k-mesh for the optics, 153 bands, k·p interpolation between the k-points): 65 s on 4 vCPUs (Intel Xeon)."]}}